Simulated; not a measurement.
{"formula": "CuTa2O6", "space_group": "C2/m", "property": "Bader charges", "method": {"name": "r²SCAN+U (U = 3 eV on Cu), with Bader's analysis of the density", "program": "our DFT code", "known_error": "In our tests on over 100 crystals, our DFT code's and VASP's mean charges of an element differed by 0.01 e in the median, and by about 0.3 e at most, in perchlorates, where our DFT code's match a calculation with all the electrons."}, "notes": ["Sites are numbered by element in the order of the structure's list, and are given only where an element's atoms differ by 0.05 e or more.", "A Bader charge is not an oxidation state: in a salt it's usually smaller, and in an alloy it also counts how the atoms share the space.", "Our own script averages the atoms' charges, and gives any maximum of the density on a bond between two like atoms of a non-metal or metalloid to those atoms.", "The values leave out spin–orbit coupling.", "The remaining notes are on the crystal's structure and ground state.", "In our tests on ten oxides and oxychlorides of divalent Cu, the gap in r²SCAN with a U missed measured ones by 0.4 eV on average, and was from 1.0 too narrow to 0.4 too wide.", "r²SCAN+U can choose the wrong magnetic order, or give one to a crystal that really has none."], "values": {"mean_charges_e": {"Cu": 1.33, "Ta": 2.96, "O": -1.21}, "charges_of_unlike_sites_e": {"O1": -1.21, "O2": -1.29, "O3": -1.12}, "mean_basin_volumes_Å3": {"Cu": 10.0, "Ta": 9.5, "O": 13.2}}, "structure": {"cell": {"a": 9.785, "b": 3.786, "c": 6.4, "beta": 113.83}, "sites": [["Cu", "2a", 0, 0, 0], ["Ta", "4i", 0.1832, 0, 0.6492], ["O", "4i", 0.011, 0, 0.7107], ["O", "4i", 0.3035, 0, 0.4296], ["O", "4i", 0.345, 0, 0.9154]], "relaxed_in": "r²SCAN+U (U = 3 eV on Cu)", "starting_structure": "a calculated one from the Open Quantum Materials Database"}, "ground_state": {"method": "r²SCAN+U", "program": "our DFT code", "energy_above_hull_meV_per_atom": 79, "magnetic_order": "antiferromagnetic"}, "notes_on_the_results": {"notes": ["The remaining notes are on the crystal's structure and ground state.", "The crystal lies 79 meV per atom above another structure of this formula, one from OQMD in space group Pmmm."]}, "run_times": {"this_property": ["Our DFT code, r²SCAN+U single point with Bader charges (18 atoms, 200 k-points, spin-polarised): 26 s on 16 vCPUs (AMD EPYC)."]}}